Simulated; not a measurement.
{"formula": "C6O3N6", "space_group": "P2_1", "property": "effective masses", "method": {"name": "r²SCAN+rVV10 without spin–orbit coupling or phonons, as the bare bands' conductivity masses, averaged over each edge's carriers at 300 K", "program": "The DFT code and BoltzTraP2 26.3.1"}, "notes": ["A carrier's mass is the harmonic mean over directions.", "The distance to the next band is the least at one k-point, among the states within 0.1 eV of the edge.", "Values are capped at 50 mₑ. A heavier mass is only rough, and the interpolation's noise can make it far too light.", "Coordinates of k are in the reciprocal axes of the conventional cell.", "The remaining notes are on the crystal's structure and ground state.", "In a crystal of molecules, the gap in r²SCAN+rVV10 was typically 35 to 45% narrower than by G₀W₀ in our tests."], "caution": "Some of these results are doubtful; see the notes after them.", "values": {"electron_mass_mₑ": 3.1, "electron_masses_by_direction_mₑ": {"normal to the bc plane": 1.9, "along c": 3.7, "along b": 5.9}, "electron_density_of_states_mass_mₑ": 3.1, "effective_density_of_conduction_states_at_300_K_per_cm3": 1.3e+20, "conduction_bottom_at": "zone-boundary point k = (0.5, 0, 0)", "distance_to_the_next_conduction_band_eV": 0.02, "hole_mass_mₑ": 7.6, "hole_masses_by_direction_mₑ": {"at 12° from the normal to the bc plane": 4.2, "at 12° from c": 6.6, "along b": "over 50"}, "hole_density_of_states_mass_mₑ": 13, "effective_density_of_valence_states_at_300_K_per_cm3": 1.1e+21, "valence_top_at": "Γ", "distance_to_the_next_valence_band_eV": 0.0}, "structure": {"cell": {"a": 5.828, "b": 7.485, "c": 9.027, "beta": 107.62}, "sites": [["C", "2a", 0.0178, 0, 0.391], ["C", "2a", 0.0826, 0.7106, 0.931], ["C", "2a", 0.1374, 0.2012, 0.196], ["C", "2a", 0.172, 0.109, 0.3381], ["C", "2a", 0.3387, 0.1188, 0.848], ["C", "2a", 0.4234, 0.6833, 0.0842], ["O", "2a", 0.0988, 0.8251, 0.048], ["O", "2a", 0.505, 0.2497, 0.3253], ["O", "2a", 0.477, 0.5997, 0.448], ["N", "2a", 0.1082, 0.4068, 0.5673], ["N", "2a", 0.1475, 0.0608, 0.7983], ["N", "2a", 0.2771, 0.6187, 0.9463], ["N", "2a", 0.3342, 0.2819, 0.1915], ["N", "2a", 0.3283, 0.8072, 0.1503], ["N", "2a", 0.4, 0.1383, 0.4246]], "relaxed_in": "r²SCAN+rVV10", "starting_structure": "a measured one from the Crystallography Open Database"}, "ground_state": {"method": "r²SCAN+rVV10", "program": "dft", "energy_above_hull_meV_per_atom": 736, "magnetic_order": "none"}, "notes_on_the_results": {"notes": ["Holes, whose edge lies at Γ: 4.24 mₑ at 12° from the normal to the bc plane, 6.58 at 12° from c and 230 along b, with a harmonic mean of 7.65. Their density-of-states mass, with all bands and valleys, is 12.6 mₑ. Two bands meet at the edge.", "The remaining notes are on the crystal's structure and ground state.", "Its volume ends 7% smaller than in the measured structure from which it began. The calculation leaves out thermal and zero-point expansion."], "on_the_method": {"known_error": "We have no test on crystals of molecules or on bands as narrow as its electrons' and holes', whose masses depend strongly on the functional, and whose real carriers often hop as small polarons."}}, "run_times": {"this_property": ["r²SCAN+rVV10 single point with band energies, 4 runs (30 atoms, 24 k-points): from 28 s (bands at 52 k-points) to 2.3 min (bands at 286 k-points) on 16 vCPUs, summing to 6.3 min.", "r²SCAN+rVV10 single point with band energies (30 atoms, 24 k-points, bands at 1 k-point): 46 s on 4 vCPUs (AMD EPYC).", "BoltzTraP2, band interpolation and Boltzmann transport (30 atoms, 4 bands, 298 irreducible k-points): 4 s on 4 vCPUs (AMD EPYC).", "Together these used 1.7 vCPU-hours."]}}